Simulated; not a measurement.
{"material": "I4/m Nb₄N₅(100) on P6₃/mmc Tc(10-10)", "family": "joints between two conductors", "design": {"substrate": "Tc", "film": "Nb4N5", "fit": 1}, "method": "One abrupt interface between two stoichiometric slabs in vacuum, at 0 K, with the film strained to the substrate. Each crystal was relaxed beforehand in r²SCAN+rVV10 in VASP. The learned potential PET-MAD ranked its faces and endings, and with D3 chose the arrangement, and but for a ferromagnet set the film's thinning and inner displacements and each slab's far face, which DFT holds as they are. r²SCAN+rVV10 in our DFT code (PAW, 480 eV, dipole correction) relaxed up to 6 Å on each side of the interface, and the same atoms of each slab alone, for up to three pairs of endings. The values are those of the pair with the highest work of separation less what its two cuts cost in the potential.", "check_against_measurements": {"summary": "The works were compared with published values for 30 pairs. The 6 pairs of solid elements, whose values rest on estimated surface energies, were 0.27 J/m² off (root mean square), but the 24 of a metal on a carbide, nitride or boride, mostly measured as liquid drops and then raised by 28% (the median by which the solid metals' calculated surface energies exceed their liquids' measured surface tensions), were 1.3 J/m² too high on average, and their differences hardly beat predicting none (1.15 against 1.26 J/m²). The work functions of 41 faces, nearly all of elements, were 0.31 eV off, and 0.11 eV too low on average. Works between other compounds, and the distance, are unchecked. About a fifth of the library was added after this comparison: most of its magnets, ordered alloys and semimetals, every crystal of over 24 atoms, and those with Pr, Nd or a noble gas.", "properties": {"work of separation": {"bar": "missed, with an error in a change of 1.18 J/m², against a bar of 0.45 and 1.44 for predicting no change", "least_change_taken_as_resolved": "1.45 J/m²"}, "contact potential": {"bar": "missed, with an error in a change of 0.41 eV, against a bar of 0.30 and 0.82 for predicting no change", "least_change_taken_as_resolved": "0.45 eV"}}}, "known_limit": "Where a line on other endings gives only their values, their warnings weren't printed. Such an ending may have a field, charge in its bands, next to no gap or rearranged atoms, as about half of those in a test of junctions did.", "warnings": ["Nothing tests whether the two crystals would react, or whether this interface could be grown. Other faces, endings or oxygen contents can give very different values."], "substrate": {"formula": "Tc", "space_group": "P6_3/mmc", "lattice_lengths_A": [2.733, 2.733, 4.377], "face": "(10-10)", "cells_in_the_ending": 1, "outer_planes_before_relaxing": "Tc, Tc at 0.8 Å, Tc at 2.4 Å", "bare_work_function_eV": 4.62}, "film": {"formula": "Nb4N5", "space_group": "I4/m", "lattice_lengths_A": [6.866, 6.866, 4.275], "face": "(100)", "cells_in_the_ending": 1, "outer_planes_before_relaxing": "N, NbN at 0.7 Å, NbN at 1.4 Å, NbN at 2.0 Å", "bare_work_function_eV": 4.49}, "fit": "2 cells of Nb₄N₅(100) on 5 of Tc(10-10), with [001] along [0001], in 59.8 Å² and 122 atoms; the film is strained by +2.4% and −0.5% in the plane and −0.2% along its normal", "values": {"work_of_separation_J_per_m2": 3.21, "shortest_distance_across_A": 1.98, "contact_potential_eV": -0.13}, "standard_errors": {"work_of_separation_J_per_m2": 0.03, "contact_potential_eV": 0.68, "shortest_distance_across_A": 0.03}, "definitions": {"work_of_separation_J_per_m2": "The energy to part the interface into two relaxed slabs, with the film still strained.", "shortest_distance_across_A": "The shortest distance between an atom of the substrate and one of the film.", "contact_potential_eV": "The film's work function less the substrate's, on the bare faces that join.", "standard_errors": "Rough allowances for tied endings, a field in a slab or charge in r²SCAN's bands. They aren't statistical, and leave out the method's own error."}, "search": ["the learned potential PET-MAD, with D3's dispersion, relaxed 30 placings of 3 pairs of endings, and has a work of separation of 3.36 J/m² for this one", "Tc ends, before relaxing and in one cell of its face, in Tc, Tc at 0.8 Å, Tc at 2.4 Å", "Nb₄N₅ ends, before relaxing and in one cell of its face, in N, NbN at 0.7 Å, NbN at 1.4 Å, NbN at 2.0 Å"], "other_endings": ["in the same DFT with Nb₄N₅ ending in NbN, NbN at 0.8 Å, NbN at 1.4 Å, NbN at 2.1 Å, which ranks 0.05 J/m² behind: contact potential −1.48 eV and work of separation 3.15 J/m²", "in the same DFT with Nb₄N₅ ending in NbN, NbN at 0.8 Å, N at 1.5 Å, NbN at 2.2 Å, which ranks 0.35 J/m² behind: contact potential −1.55 eV and work of separation 3.05 J/m²", "another pair of endings ties with the first, in this ranking or in the potential's alone, so its values could have come first"], "bonding": "shortest distance across 1.98 Å (N–Tc, the film's atom first); contacts within 1.17 times their covalent radii and 0.7 Å of both atoms' shortest: N–Tc 16.7 per nm² at 1.98–2.41 Å, Nb–Tc 8.4 per nm² at 2.61–3.23 Å", "structure": {"cell_A": [[0.0, 4.376, 0.0], [-13.667, 0.0, 0.0], [0.0, 0.0, 38.4]], "symbols": "Tc Tc Tc Tc Tc Tc Tc Tc Tc Tc Tc Tc Tc Tc Tc Tc Tc Tc Tc Tc Tc Tc Tc Tc Tc Tc Tc Tc Tc Tc Tc Tc Tc Tc Tc Tc Tc Tc Tc Tc Tc Tc Tc Tc Tc Tc Tc Tc Tc Tc N Nb N Nb Nb N Nb N N N Nb N Nb Nb N Nb N N N Nb N Nb Nb N Nb N N N Nb N Nb Nb N Nb N N N Nb N Nb Nb N Nb N N N Nb N Nb Nb N Nb N N N Nb N Nb Nb N Nb N N N Nb N Nb Nb N Nb N N", "substrate_atoms": 50, "positions_from_the_learned_potential_A": [[-8.2, 3.28, 7.12], [-9.56, 1.09, 7.8], [-9.57, 3.28, 9.34], [-10.93, 1.09, 10.14], [-8.2, 3.28, 11.76], [-9.59, 1.11, 12.52], [-9.61, 3.32, 14.11], [-10.89, 1.13, 15.05], [-8.28, 3.38, 16.34], [-9.51, 1.34, 17.49], [-5.47, 3.28, 7.12], [-6.83, 1.09, 7.8], [-6.83, 3.28, 9.34], [-8.2, 1.09, 10.14], [-5.47, 3.28, 11.76], [-6.84, 1.11, 12.52], [-6.83, 3.33, 14.13], [-8.22, 1.16, 14.87], [-5.46, 3.27, 16.44], [-6.87, 1.1, 17.11], [-2.74, 3.28, 7.12], [-4.1, 1.09, 7.8], [-4.1, 3.28, 9.34], [-5.47, 1.09, 10.14], [-2.73, 3.28, 11.76], [-4.1, 1.09, 12.51], [-4.11, 3.27, 14.13], [-5.45, 1.09, 14.86], [-2.73, 3.19, 16.41], [-4.14, 1.15, 17.24], [-0.0, 3.28, 7.12], [-1.36, 1.09, 7.8], [-1.37, 3.28, 9.34], [-2.73, 1.09, 10.14], [-0.0, 3.28, 11.76], [-1.34, 1.08, 12.52], [-1.38, 3.26, 14.11], [-2.75, 1.06, 14.84], [-13.63, 3.21, 16.46], [-1.43, 0.91, 17.23], [-10.94, 3.28, 7.12], [-12.3, 1.09, 7.8], [-12.3, 3.28, 9.34], [-0.0, 1.09, 10.14], [-10.93, 3.28, 11.76], [-12.29, 1.09, 12.57], [-12.26, 3.29, 14.18], [-0.02, 1.04, 14.93], [-10.97, 3.34, 16.6], [-12.29, 1.11, 17.19], [-3.38, 0.47, 31.28], [-3.33, 2.66, 31.04], [-1.41, 2.65, 30.64], [-1.49, 0.46, 30.32], [-13.18, 2.66, 29.75], [-13.07, 0.47, 29.97], [-4.22, 0.46, 29.24], [-4.16, 2.65, 29.24], [-2.14, 0.46, 28.52], [-0.1, 2.66, 27.88], [-0.06, 0.47, 27.76], [-4.88, 0.47, 27.12], [-4.83, 2.66, 27.1], [-2.84, 0.47, 26.55], [-2.78, 2.65, 26.42], [-0.66, 2.66, 25.84], [-0.79, 0.47, 25.74], [-12.37, 2.65, 25.11], [-3.44, 0.46, 24.48], [-3.58, 2.64, 24.38], [-1.47, 2.64, 23.79], [-1.4, 0.46, 23.64], [-13.07, 2.65, 23.14], [-13.0, 0.46, 23.07], [-4.11, 0.45, 22.44], [-4.22, 2.64, 22.34], [-2.13, 0.5, 21.72], [-13.66, 2.68, 20.98], [-0.12, 0.5, 21.04], [-4.9, 0.42, 20.39], [-4.75, 2.61, 20.27], [-2.83, 0.46, 19.81], [-2.81, 2.72, 19.75], [-0.93, 2.84, 19.06], [-0.78, 0.62, 19.09], [-5.5, 2.27, 18.27], [-10.22, 0.47, 31.28], [-10.16, 2.66, 31.04], [-8.24, 2.65, 30.64], [-8.32, 0.46, 30.32], [-6.35, 2.66, 29.75], [-6.24, 0.47, 29.97], [-11.06, 0.46, 29.24], [-11.0, 2.65, 29.24], [-8.97, 0.46, 28.52], [-6.94, 2.66, 27.88], [-6.89, 0.47, 27.76], [-11.72, 0.47, 27.12], [-11.66, 2.66, 27.1], [-9.68, 0.47, 26.55], [-9.61, 2.65, 26.42], [-7.49, 2.66, 25.84], [-7.62, 0.47, 25.74], [-5.53, 2.65, 25.11], [-10.27, 0.46, 24.48], [-10.41, 2.64, 24.38], [-8.31, 2.64, 23.79], [-8.24, 0.45, 23.63], [-6.26, 2.65, 23.14], [-6.17, 0.46, 23.06], [-10.95, 0.45, 22.45], [-11.07, 2.62, 22.28], [-8.97, 0.42, 21.7], [-6.86, 2.63, 21.02], [-6.99, 0.44, 21.03], [-11.72, 0.39, 20.4], [-11.66, 2.56, 20.06], [-9.71, 0.21, 19.83], [-9.62, 2.44, 19.46], [-7.6, 2.68, 19.05], [-7.7, 0.43, 18.94], [-12.44, 2.92, 18.19]], "relaxed_positions_A": [[-8.2, 3.28, 7.12], [-9.56, 1.09, 7.8], [-9.57, 3.28, 9.34], [-10.93, 1.09, 10.14], [-8.2, 3.28, 11.76], [-9.58, 1.11, 12.52], [-9.6, 3.29, 14.1], [-10.9, 1.1, 15.03], [-8.28, 3.36, 16.33], [-9.47, 1.3, 17.44], [-5.47, 3.28, 7.12], [-6.83, 1.09, 7.8], [-6.83, 3.28, 9.34], [-8.2, 1.09, 10.14], [-5.47, 3.28, 11.76], [-6.84, 1.12, 12.53], [-6.83, 3.32, 14.11], [-8.2, 1.14, 14.87], [-5.47, 3.31, 16.43], [-6.85, 1.08, 17.11], [-2.74, 3.28, 7.12], [-4.1, 1.09, 7.8], [-4.1, 3.28, 9.34], [-5.47, 1.09, 10.14], [-2.73, 3.28, 11.76], [-4.1, 1.09, 12.52], [-4.1, 3.26, 14.14], [-5.46, 1.1, 14.84], [-2.72, 3.21, 16.43], [-4.11, 1.18, 17.25], [-0.0, 3.28, 7.12], [-1.36, 1.09, 7.8], [-1.37, 3.28, 9.34], [-2.73, 1.09, 10.14], [0.0, 3.28, 11.76], [-1.35, 1.09, 12.53], [-1.38, 3.26, 14.13], [-2.74, 1.07, 14.82], [-13.61, 3.21, 16.45], [-1.45, 0.95, 17.21], [-10.94, 3.28, 7.12], [-12.3, 1.09, 7.8], [-12.3, 3.28, 9.34], [-0.0, 1.09, 10.14], [-10.93, 3.28, 11.76], [-12.29, 1.09, 12.58], [-12.25, 3.27, 14.17], [0.02, 1.05, 14.95], [-10.95, 3.29, 16.55], [-12.28, 1.09, 17.22], [-3.41, 0.49, 31.27], [-3.35, 2.68, 31.04], [-1.44, 2.67, 30.64], [-1.51, 0.48, 30.32], [-13.21, 2.68, 29.75], [-13.1, 0.49, 29.96], [-4.25, 0.48, 29.24], [-4.19, 2.67, 29.23], [-2.16, 0.48, 28.52], [-0.13, 2.68, 27.88], [-0.08, 0.49, 27.76], [-4.91, 0.49, 27.12], [-4.86, 2.68, 27.1], [-2.87, 0.49, 26.55], [-2.81, 2.67, 26.42], [-0.68, 2.68, 25.84], [-0.82, 0.49, 25.73], [-12.39, 2.67, 25.11], [-3.47, 0.48, 24.48], [-3.6, 2.66, 24.38], [-1.5, 2.66, 23.79], [-1.42, 0.48, 23.66], [-13.1, 2.68, 23.14], [-13.03, 0.49, 23.05], [-4.1, 0.46, 22.43], [-4.28, 2.66, 22.31], [-2.15, 0.53, 21.72], [-13.68, 2.69, 20.99], [-0.16, 0.54, 21.02], [-4.93, 0.43, 20.38], [-4.78, 2.62, 20.15], [-2.84, 0.49, 19.77], [-2.8, 2.75, 19.76], [-0.92, 2.83, 19.08], [-0.77, 0.6, 19.04], [-5.57, 2.28, 18.25], [-10.24, 0.49, 31.27], [-10.19, 2.68, 31.04], [-8.27, 2.67, 30.64], [-8.34, 0.48, 30.32], [-6.37, 2.68, 29.75], [-6.26, 0.49, 29.96], [-11.08, 0.48, 29.24], [-11.02, 2.67, 29.23], [-9.0, 0.48, 28.52], [-6.96, 2.68, 27.88], [-6.92, 0.49, 27.76], [-11.74, 0.49, 27.12], [-11.69, 2.68, 27.1], [-9.7, 0.49, 26.55], [-9.64, 2.67, 26.42], [-7.52, 2.68, 25.84], [-7.65, 0.49, 25.73], [-5.56, 2.67, 25.11], [-10.3, 0.48, 24.48], [-10.44, 2.66, 24.38], [-8.33, 2.66, 23.79], [-8.26, 0.48, 23.63], [-6.29, 2.68, 23.12], [-6.19, 0.48, 23.03], [-10.96, 0.49, 22.45], [-11.11, 2.65, 22.29], [-8.99, 0.46, 21.69], [-6.85, 2.64, 20.98], [-7.03, 0.47, 21.01], [-11.75, 0.43, 20.41], [-11.67, 2.6, 20.02], [-9.75, 0.25, 19.81], [-9.64, 2.48, 19.46], [-7.64, 2.74, 19.02], [-7.74, 0.46, 18.9], [-12.48, 2.93, 18.21]], "largest_force_eV_per_A": 0.062}, "run_times": ["structure search with the learned potential PET-MAD and D3 (122 atoms): 197 s on 16 vCPUs (AMD EPYC).", "r²SCAN+rVV10 relaxation of a slab in our DFT code, 7 runs (50 to 122 atoms): 53 to 618 s each on 16 vCPUs (AMD EPYC, Intel Xeon).", "r²SCAN+rVV10 single point of a slab in our DFT code, 7 runs (50 to 122 atoms): 31 to 266 s each on 16 vCPUs (AMD EPYC, Intel Xeon)."]}